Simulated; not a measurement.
{"formula": "Sc3SbO7", "space_group": "Cmcm", "property": "relaxed structure and formation energy", "method": {"name": "r²SCAN", "program": "dft", "known_error": "On oxides and halides in our tests, it missed measured formation enthalpies by 0.07 eV per atom and volumes by 1% on average. Its competing phases and elements may have used any of our builds. Put on one zero, their energies agreed within 0.13 meV per atom in nine of ten, but about one magnetic run in fifty ended in another state."}, "notes": ["A learned potential took the relaxation's first steps, and DFT finished it. No distortion of lower symmetry was looked for, except any that an order of spins or orbitals brings, so the crystal may be unstable against one.", "The values with spin–orbit coupling rest on a further run, with no atom moved. All the others leave it out.", "The hull is built from a list of measured and predicted phases of these elements, in the same method. Most of those were relaxed by a learned potential and then loosely by DFT, which in a few left the potential's cell as it was.", "In our tests the cohesive energies of 22 transition metals missed by 0.4 eV per atom on average, and a compound carries its elements' errors in proportion.", "A label such as Sc1 counts that element's sites, in the structure's order.", "The formation energy is relative to hcp Sc (ferromagnetic in r²SCAN, unlike the real metal; the moments lower that metal by about 40 meV per Sc atom), rhombohedral Sb and O₂ molecules.", "The gap in r²SCAN is typically 20 to 30% too narrow, by our tests."], "structure": {"cell": {"a": 7.085, "b": 9.989, "c": 7.111}, "sites": [["Sc", "4a", 0, 0, 0], ["Sc", "8g", 0.2328, 0.2635, 0.25], ["Sb", "4b", 0, 0.5, 0], ["O", "4c", 0, 0.1424, 0.25], ["O", "4c", 0, 0.419, 0.25], ["O", "4c", 0, 0.8712, 0.25], ["O", "16h", 0.2047, 0.3725, 0.5353]], "relaxed_in": "r²SCAN", "before_relaxation": {"source": "a guess, made by putting other elements into another crystal's structure, and relaxing or resizing it with learned potentials", "space_group": "Cmcm", "cell": {"a": 7.077, "b": 10, "c": 7.123}, "sites": [["Sc", "4a", 0, 0, 0], ["Sc", "8g", 0.2331, 0.2632, 0.25], ["Sb", "4b", 0, 0.5, 0], ["O", "4c", 0, 0.1424, 0.25], ["O", "4c", 0, 0.4185, 0.25], ["O", "4c", 0, 0.8707, 0.25], ["O", "16h", 0.2051, 0.3725, 0.5351]]}}, "values": {"formation_energy_eV_per_atom": -3.095, "energy_above_hull_meV_per_atom": 59, "cohesive_energy_eV_per_atom": 6.23, "band_gap_eV": 3.95, "gap_is_direct": true, "least_direct_gap_eV": 3.95, "density_g_per_cm3": 4.86, "volume_Å3_per_atom": 11.44, "magnetic_order": "none", "formation_energy_with_spin_orbit_eV_per_atom": -3.092, "band_gap_with_spin_orbit_eV": 3.95, "least_direct_gap_with_spin_orbit_eV": 3.95, "dimensions_of_bonding": 3, "is_polar": false, "nearest_neighbours_Å": {"Sb–O": 1.95, "Sc–O": 2.05}, "neighbours": {"Sc1": "8 O (2 at 2.19, 2 at 2.28 and 4 at 2.46 Å) [distorted ScO₈ cube]", "Sc2": "7 O at 2.05 to 2.31 Å", "Sb": "6 O at 1.95 Å [SbO₆ octahedron, angles 81 to 99°]", "O1 and O3": "4 Sc at 2.05 to 2.28 Å", "O2": "2 Sb at 1.95 Å (131° apart) and 2 Sc at 2.27 Å", "O4": "1 Sb at 1.95 Å and 3 Sc (1 at 2.09, 1 at 2.31 and 1 at 2.46 Å)"}, "shortest_distances_of_other_pairs_Å": {"Sc–Sc": 3.3, "Sc–Sb": 3.39, "Sb–Sb": 3.56}, "lowest_mixture_of_other_formulas": [{"formula": "Sc11Sb3O24", "space_group": "P1", "share_of_atoms": 0.864, "formation_energy_eV_per_atom": -3.249, "structure_is_by_analogy": true}, {"formula": "ScSbO4", "space_group": "P2_1/c", "share_of_atoms": 0.136, "formation_energy_eV_per_atom": -2.556, "structure_is_from": "OQMD"}], "energy_above_that_mixture_meV_per_atom": 59}, "notes_on_the_results": {"notes": ["Through its 8 O, Sc1 shares edges with 10 Sc and 2 Sb. Through its 7 O, Sc2 shares edges with 7 Sc and 2 Sb, and corners with 1 Sc and 2 Sb. Through its 6 O, Sb shares edges with 6 Sc, and corners with 4 Sc and 2 Sb (Sb–O–Sb 131°).", "Another structure of this formula, one from Alexandria in space group C222_1, lies 1 meV per atom below the crystal, which counts as a tie, and has nearly the same volume.", "The relaxed crystal is itself among the listed phases, one built by analogy with a form of Y₃SbO₇.", "No moments survive from a start with parallel spins.", "The band gap is direct, at the zone-boundary point k = (0, 1, 0). Here k is in the reciprocal axes of the conventional cell."]}, "run_times": {"relaxation_and_ground_state": ["The learned potential PET-MAD, first guess at the structure, which DFT may not use (22 atoms): 16 s on 4 vCPUs (AMD EPYC).", "r²SCAN single point, 3 runs (22 atoms): from 9 s (36 k-points) to 22 s (144 k-points) on 4 vCPUs (AMD EPYC), summing to 52 s.", "r²SCAN relaxation (22 atoms, 48 k-points, 5 steps): 10 s on 16 vCPUs (AMD EPYC).", "r²SCAN single point with band energies (22 atoms, 48 k-points, bands at 53 k-points): 7 s on 16 vCPUs (AMD EPYC).", "r²SCAN single point with band energies (22 atoms, 48 k-points, bands at 4 k-points): 14 s on 4 vCPUs (AMD EPYC).", "r²SCAN+SOC single point with band energies (22 atoms, 36 k-points, bands at 10 k-points): 15 s on 16 vCPUs (AMD EPYC).", "Together these used 14 vCPU-minutes."]}}